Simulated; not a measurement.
{"formula": "Zr6MnGa2", "space_group": "P-62m", "property": "magnetic ground state among collinear orders", "method": {"name": "r²SCAN", "program": "dft", "known_error": "On metals of V to Ni other than oxides and halides in our tests, it told rightly whether a magnet has a net moment or is an antiferromagnet in 82 of 96, made strong magnets' net moments 14% too large on average, and gave moments to 13 of 22 that have no magnetic order. Its competing phases and elements may have used any of our builds. Put on one zero, their energies agreed within 0.13 meV per atom in nine of ten, but about one magnetic run in fifty ended in another state."}, "notes": ["The moments are spins alone, and a site's is that within a sphere whose radius is about 0.4 of its atom's shortest bond.", "A label such as Zr1 counts that element's sites, in the structure's order.", "Plain r²SCAN's moments in the antiferromagnetic metals that we tested were about right where the measured ones are large, but 1 to 2 μB too high where those are about 2 μB or less. Plain r²SCAN also gives moments, small or large, to many metals that have no magnetic order."], "caution": "Some of these results are doubtful; see the notes after them.", "values": {"magnetic_order": "antiferromagnetic", "kind_of_order_is_decided_in_this_method": true, "net_moment_μB_per_formula_unit": 0.0, "site_moments_μB": {"Zr1": [0.07, -0.07, 0.02, -0.02], "Zr2": [0.2, -0.2, 0.15, -0.15], "Mn": [2.43, -2.43]}, "list_of_orders": [{"order": "the ground state's order (spins opposed in none of the Mn–Mn pairs at 3.50 Å and 2/3 at 7.75 Å)", "energy_meV_per_magnetic_atom": -2.8}, {"order": "spins opposed in none of the Mn–Mn pairs at 3.50 Å and 1/3 at 7.75 Å", "energy_meV_per_magnetic_atom": -1.1}, {"order": "parallel spins", "energy_meV_per_magnetic_atom": 0}, {"order": "spins opposed in all of the Mn–Mn pairs at 3.50 Å and 2/3 at 7.75 Å", "energy_meV_per_magnetic_atom": 50}]}, "structure": {"cell": {"a": 7.762, "c": 3.492}, "sites": [["Zr", "3f", 0.4011, 0, 0], ["Zr", "3g", 0.7473, 0, 0.5], ["Mn", "1a", 0, 0, 0], ["Ga", "2d", "1/3", "2/3", 0.5]], "relaxed_in": "r²SCAN", "starting_structure": "a calculated one from the Alexandria database"}, "ground_state": {"method": "r²SCAN", "program": "dft", "energy_above_hull_meV_per_atom": 57}, "notes_on_the_results": {"notes": ["By their coarse meshes of k-points, the list's energies can be several meV off.", "Spins are parallel out to 6.98 Å, and opposed in 2/3 of the Mn–Mn pairs at 7.76 Å and in 2/3 at 8.51 Å. The spins form alternating (100) layers, 6.7 Å apart.", "This is the lowest state found from 12 collinear starts. The list's distances and energies, per Mn, are from rougher runs with fewer k-points, on the structure relaxed from parallel spins. With the two compared states relaxed and with the full k-points, this state lies 9.8 meV per Mn below parallel spins. The list leaves out further states, from +51 up."]}}